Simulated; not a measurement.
{"formula": "Li2O", "space_group": "Fm-3m", "property": "band gap's change with temperature", "method": {"name": "the non-adiabatic theory of Allen, Heine and Cardona, with r²SCAN's electrons and harmonic phonons from displaced atoms in a supercell, and a learned potential's thermal expansion", "program": "VASP 6.6.1, with our DFT code for the Born charges, the electronic permittivity and the expansion's effect on the gap; UPET 0.3.1 for the learned potentials; phonopy 4.13.0 to test the phonons; and our own scripts for the force constants, the longest polar waves, Fröhlich's estimate and the expansion", "known_error": "In our tests on tetrahedral group IV, III–V and II–VI semiconductors, 12 slopes near 300 K were typically 12% off measurement, mostly too gentle, and 15 zero-point shifts 40% off (most against the values in Miglio et al., arXiv:2011.12765), mostly too large in size, but other crystals may err far more: in LiH the method missed nearly all of the gap's measured fall from 0 to 300 K."}, "notes": ["Each shift, and each change of the cell, is from the static crystal, whose atoms are at rest. A band edge's shift is positive upward in energy. The edges' wave vectors are the ground state's, and a real or warm crystal may order its valleys otherwise. Excitons, spin–orbit coupling and the phonons' anharmonicity are left out.", "The thermal expansion is by the quasi-harmonic approximation to first order, in the learned potential PET-OMAD, on a structure that the potential relaxed and DFT didn't. Its strains are put on the cell that is given, and DFT gives their effect on the gap.", "Such potentials' expansions are typically 10 to 20% off measurement, and sometimes far more.", "The phonons were calculated in one supercell, of 81 atoms and with one wave vector for its electrons, and interpolated to a mesh of 36×36×36, with a correction for longer polar waves.", "A broadening of the levels by 20 meV leaves the polar phonons' part of the slope unsure by about 20%, and usually too steep.", "Fröhlich's binding, αħω, is what the field of the polar phonons alone would give a carrier at its band edge, and is only for comparison. Its mass is the square of the mean of √m over directions and over the edge's bands, a polar phonon's energy from the edge.", "The gap at 300 K is the ground state's gap plus the shift, so it has that gap's error.", "The remaining notes are on the crystal's structure and ground state.", "The gap in r²SCAN is typically 20 to 30% too narrow, by our tests."], "caution": "Some of these results are doubtful; see the notes after them.", "structure": {"cell": {"a": 4.573}, "sites": [["Li", "8c", 0.25, 0.25, 0.25], ["O", "4a", 0, 0, 0]], "relaxed_in": "r²SCAN", "starting_structure": "a measured one from the Crystallography Open Database"}, "values": {"slope_at_300_K_meV_per_K": -0.44, "zero_point_shift_meV": -633, "shift_at_300_K_meV": -681, "change_from_0_to_300_K_meV": -48, "band_gap_at_300_K_in_r²SCAN_eV": 5.09, "by_vibrations_at_a_fixed_lattice": {"slope_at_300_K_meV_per_K": -0.29, "zero_point_shift_meV": -577, "shift_at_300_K_meV": -604}, "by_thermal_expansion": {"slope_at_300_K_meV_per_K": -0.15, "zero_point_shift_meV": -56, "shift_at_300_K_meV": -77}, "valence_edge_at_a_fixed_lattice": {"at": "Γ", "slope_at_300_K_meV_per_K": 0.18, "zero_point_shift_meV": 357, "shift_at_300_K_meV": 375}, "conduction_edge_at_a_fixed_lattice": {"at": "X", "slope_at_300_K_meV_per_K": -0.12, "zero_point_shift_meV": -220, "shift_at_300_K_meV": -229}, "frohlich_coupling": {"hole": 4.2, "electron": 1.9}, "frohlich_binding_meV": {"hole": 385, "electron": 176}, "frohlich_mass_m_e": {"hole": 2.5, "electron": 0.53}, "mean_electronic_permittivity": 2.7, "mean_static_permittivity": 6.7, "mean_polar_phonon_meV": 92, "mean_phonon_meV": 57, "rms_displacement_along_one_axis_pm": {"Li": {"0 K": 7.5, "300 K": 9.3}, "O": {"0 K": 5.4, "300 K": 7.2}}, "volume_change_in_a_learned_potential_percent": {"0 K": 2.64, "300 K": 3.66}}, "measured": ["The measured band gap is 8 eV, at an unstated temperature, taken here to be of the form with space group Fm-3m (quoted by Das et al., arXiv:1807.05623, 2018).", "A measured gap includes the effects of vibrations and of spin–orbit coupling, which usually narrow it, and an optical one is lower again by the exciton's binding. Where the gap is indirect, a value that isn't said to be direct or indirect may be the lowest direct gap.", "Measured: band gap 8.0 eV.", "Measured: band gap 8.0 eV (single crystal).", "Measured: electronic permittivity 2.68 (infrared reflectivity).", "Measured: static permittivity 8.1 (single crystal, 298 K).", "Measured: static permittivity 8.8 (polycrystal, 298 K)."], "ground_state": {"method": "r²SCAN", "program": "our DFT code", "energy_above_hull_meV_per_atom": 0, "band_gap_eV": 5.77, "magnetic_order": "none"}, "notes_on_the_results": {"notes": ["A second learned potential, PET-MAD, gives its own expansion, likewise of a structure that it relaxed, which moves the gap by −47 meV at 0 K and −62 meV at 300 K, with a slope of −0.106 meV/K.", "Halving that mesh moves the shifts at 0 and 300 K by 2 and 8 meV, and the slope by 0.08 meV/K, so they are rough.", "In VASP's runs for the vibrations, the gap between the wave vectors of the ground state's edges is 5.77 eV before any shift."]}, "run_times": {"this_property": ["Our DFT code, r²SCAN single point, 8 runs (3 atoms): from 1 s to 2 s (both of those: 12×12×12 k-mesh) on 4 vCPUs (Intel Xeon), summing to 11 s.", "Our DFT code, r²SCAN DFPT permittivity and Born charges with their ground state (3 atoms, 7×7×7 k-mesh): 1 s on 4 vCPUs (AMD EPYC).", "The learned potential PET-OMAD, relaxation, and quasi-harmonic phonons in supercells (3-atom unit cell): 32 s on 4 vCPUs (AMD EPYC).", "Our DFT code, r²SCAN single point with band energies, 7 runs (3 atoms, 7×7×7 k-mesh, bands at 47 k-points): 1 to 2 s each on 4 vCPUs (Intel Xeon), summing to 9 s.", "The learned potential PET-MAD, relaxation, and quasi-harmonic phonons in supercells (3-atom unit cell): 47 s on 4 vCPUs (AMD EPYC)."]}}